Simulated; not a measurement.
{"formula": "LiC2O2", "space_group": "C2/m", "property": "band gap", "method": {"name": "HSE06, without phonons or spin–orbit coupling, but for the values that name the coupling", "program": "dft", "known_error": "In our tests on 150 semiconductors to which it gave 1 to 4 eV, HSE06 missed the measured gap by 0.3 eV on average, and was up to about 1 eV too narrow in ionic ones."}, "notes": ["HSE06's band edges were sought on its k-mesh, at points where the ground state's bands lie at or near their edges, and where its own levels pointed to a narrower gap. So a place that symmetry doesn't fix is usually taken from those bands, and is only rough.", "Coordinates of k are in the reciprocal axes of the conventional cell."], "values": {"band_gap_eV": 3.7, "gap_type": "indirect", "valence_top_at": "Γ", "conduction_bottom_at": "zone-boundary point k = (0, 1, 0.5)", "least_direct_gap_eV": 4.05, "least_direct_gap_at": "near k = (0, 0.5, 0.5)", "band_gap_with_spin_orbit_eV": 3.7}, "structure": {"cell": {"a": 7.126, "b": 9.53, "c": 3.294, "beta": 101.2}, "sites": [["Li", "4g", 0, 0.1459, 0], ["C", "4h", 0, 0.3914, 0.5], ["C", "4i", 0.3603, 0, 0.334], ["O", "4h", 0, 0.2597, 0.5], ["O", "4i", 0.1925, 0, 0.1342]], "relaxed_in": "r²SCAN", "starting_structure": "a calculated one from the Materials Project"}, "ground_state": {"method": "r²SCAN", "program": "dft", "energy_above_hull_meV_per_atom": 294, "band_gap_eV": 2.57, "magnetic_order": "none"}, "notes_on_the_results": {"notes": ["Spin–orbit coupling doesn't change the gap in r²SCAN on this structure, and so is taken not to change HSE06's."]}, "run_times": {"this_property": ["HSE06 single point with band energies (10 atoms, 96 k-points, bands at 2 k-points): 16 s on 16 vCPUs (Intel Xeon).", "r²SCAN+SOC single point with band energies (10 atoms, 96 k-points, with a search for the band edges over many further k-points): 7 s on 16 vCPUs (AMD EPYC).", "Together these used 6.1 vCPU-minutes.", "Of these, the runs added for a study of the band edges with spin–orbit coupling (methods run: r²SCAN+SOC) used 1.9 vCPU-minutes.", "A calculation may also rest on runs that weren't added for it."]}}